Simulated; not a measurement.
{"formula": "Na2MgZrSe4", "space_group": "P2/m", "property": "refractive index and optical absorption", "method": {"name": "r²SCAN by independent particles, moved to HSE06's gap, without excitons, local fields, phonons or spin–orbit coupling", "program": "dft", "known_error": "In our tests on 54 crystals with direct gaps over 1.2 eV, it missed the refractive index measured below the gap by 3% on average, while Abbe numbers were about a quarter too high, and absorption near the edge was often only half the measured."}, "notes": ["The onsets share the error of HSE06's gap. In our tests on 150 semiconductors to which it gave 1 to 4 eV, HSE06 missed the measured gap by 0.3 eV on average, and was up to about 1 eV too narrow in ionic ones."], "caution": "Some of these results are doubtful; see the notes after them.", "values": {"refractive_index_at_long_wavelengths": 2.59, "electronic_permittivity": 6.72, "refractive_index_at_589_nm": 2.79, "refractive_index_at_589_nm_by_polarisation": {"at 33° from c": 2.63, "along b": 2.69, "at 14° from a": 3.04}, "birefringence_at_long_wavelengths": 0.28, "birefringence_at_589_nm": 0.416, "abbe_number": null, "onset_of_direct_absorption_at_1_per_μm_eV": 1.54, "onset_above_band_gap_eV": 0.07, "onset_of_direct_absorption_at_10_per_μm_eV": 2.76, "direct_absorption_at_589_nm_per_μm": 1.6, "efficiency_of_an_ideal_solar_cell_0.5_μm_thick_by_direct_absorption_percent": 27.9}, "structure": {"cell": {"a": 6.821, "b": 3.937, "c": 7.232, "beta": 108.24}, "sites": [["Na", "1a", 0, 0, 0], ["Na", "1e", 0.5, 0.5, 0], ["Mg", "1f", 0, 0.5, 0.5], ["Zr", "1g", 0.5, 0, 0.5], ["Se", "2m", 0.2441, 0, 0.7169], ["Se", "2n", 0.2649, 0.5, 0.2772]], "relaxed_in": "r²SCAN", "starting_structure": "a calculated one from the Alexandria database"}, "ground_state": {"method": "r²SCAN", "program": "dft", "energy_above_hull_meV_per_atom": 10, "magnetic_order": "none"}, "notes_on_the_results": {"notes": ["Every transition is moved up by 0.43 eV, which makes the least direct gap 1.47 eV, as in HSE06. That is also its band gap.", "The transition across r²SCAN's least direct gap, at Γ, is weak: its Kane energy 2|p|²/m is 0.49 eV, as a mean over polarisations. That is summed over the 2 transitions within about 0.03 eV of the lowest. The first transition at that point whose mean Kane energy is 1 eV or more lies 1.27 eV higher.", "Some polarisation reaches 1 per μm at 1.50 eV, and at 2.67 eV all of them do, a spread of 1.17 eV. The first polarisation lies along b and the last at 23° from c, 90° apart.", "Up to 8 eV, the mean ε₂, smoothed by 0.1 eV, has peaks of 1.4 at 1.8 eV, 9.7 at 3.1 eV and 8.3 at 7.1 eV.", "Light of 589 nm lies above the direct gap, so the index there is the real part of a complex one, which we haven't tested and which can change fast with the wavelength. The mean index rises by 0.5751 from 656 to 486 nm, for an Abbe number of 3.1, which doesn't count, since the crystal absorbs at or near those wavelengths.", "Sunlight (AM1.5G) offers 30.1 mA/cm² above the band gap of 1.47 eV, of which a film 500 nm thick on a mirror, with no reflection at its front, absorbs 25.9. With only the radiative loss of a perfect absorber with that gap, a film's efficiency would be 27.9%.", "Spin–orbit coupling, which is left out, narrows the least direct gap by 0.15 eV, and may move the onsets by as much.", "The remaining notes are on the crystal's structure and ground state.", "At its size, the gap in r²SCAN is typically 20 to 40% too narrow, by our tests, and can be under half the real one."]}, "run_times": {"this_property": ["HSE06 single point with band energies (8 atoms, 80 k-points, bands at 3 k-points): 27 s on 16 vCPUs (Intel Xeon).", "r²SCAN single point with independent-particle optics (8 atoms, 100 k-points, 50-point k-mesh for the optics, 92 bands, k·p interpolation between the k-points): 95 s on 4 vCPUs (Intel Xeon).", "r²SCAN single point with independent-particle optics (8 atoms, 100 k-points, 1 k-point for the optics, 18 empty bands): 35 s on 4 vCPUs (Intel Xeon).", "Together these used 16 vCPU-minutes."]}}